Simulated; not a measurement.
{"defect": "a vacancy of O", "passivant": "H", "place": "5.2 Å into the amorphous Al₂O₃ from interface 1, the upper As-terminated (001) face of In₀.₅Ga₀.₅As under Al₂O₃", "stack": "Al₂O₃ on As-terminated In₀.₅Ga₀.₅As(001)", "series": ["the passivants of one O vacancy (at O140, a vacancy of O) in a stack of Al₂O₃ on As-terminated In₀.₅Ga₀.₅As(001), by the passivant", "H at the O vacancy of amorphous Al₂O₃ in a stack of Al₂O₃ on As-terminated In₀.₅Ga₀.₅As(001), by its depth at interface 1, the upper As-terminated (001) face of In₀.₅Ga₀.₅As under Al₂O₃"], "model": "The clean cell has 247 atoms and is 11.8 × 11.7 Å in the plane. It repeats 20 Å of In₀.₅Ga₀.₅As and 12 Å of amorphous Al₂O₃, with no vacuum. The cell is a periodic stack of 20 Å of In₀.₅Ga₀.₅As(001), at its own r²SCAN lattice in the plane, and 12 Å of amorphous Al₂O₃, of about 3.2 g/cm³. The alloy is ordered, with In and Ga in alternate planes that are normal to the interface. The channel's two faces have 13 As–Al and 4 As–H bonds, and 4 As–As between their own atoms. The film has just enough oxygen to close every shell. The learned potentials NEP89 and PET-MAD melted the film and cooled it over about 110 ps, with restraints that kept the faces' chosen bonds, the layers and a small dipole, and kept it from crystallising. It was chosen from several such quenches for a clean gap and a weak field in the channel, in r²SCAN. r²SCAN made and undid 12 defects in it, to let it settle, and relaxed its atoms and its period. A real interface has many local structures, and this is only one model. Its faces' As was allowed to bond to the film's metal but not to O, which sets a large dipole. Seven As atoms there are threefold. In HSE06 the film's bands, and probably its defects' levels with them, lie 1.7 eV lower against the channel than on a cation-terminated (001) face, and the barrier for electrons is 1.1 eV in place of 2.8. Measured barriers are nearer the latter.", "method": "Plane-wave PAW DFT in our DFT code, with waves that fade out about a cutoff of 510 eV and end at 561, the one k-point (¼, ¼, ¼) and 0.01 eV of Gaussian smearing. The meta-GGA r²SCAN and the screened hybrid HSE06 each relaxed all the atoms, at a fixed lattice. The learned potential PET-MAD, which knows no charge, relaxed 52 starts of the bare defect and 44 with the passivant, and proposed their forms. Rough neutral single points, and then the relaxed states' orbitals, suggested which charges could be stable with the Fermi level between about -1.6 and 1.6 eV on HSE06's scale below. No charge past ±4 was tried, nor past ±2 in a cell that differs from the clean one only by an O atom or an added H. r²SCAN relaxed the likeliest forms, and any that were built by rule, with the charge +2, +1 or 0 when bare and +3, +1 or 0 with the passivant. In each charge that the bare defect or the passivated one held, it also relaxed any new form among the lowest two that another learned potential found from those forms and 32 or more distortions. For the bare and the passivated defect that search had two rounds, whose starts and forms are counted together, repeats included. The second had more and other distortions, and handed up to twice as many forms to r²SCAN. In the end, in the model of the images, one Gaussian and its dipole were replaced, unless that gave a lower energy, by three Gaussian charges of either sign, at the defect's centre and 4 Å above and below it, which add up to its own and are fitted to the far atoms' potential. The forms were then ranked again. HSE06 relaxed the lowest of them, and further starts. Each charge's lowest state was then solved again with a free spin and a search for lower electronic states. A charge counts only if it stays at the defect, and its periodic images are removed by this study's own solution of Komsa and Pasquarello's model for layered dielectrics. The single points are only of the charges that HSE06 holds. So small a cell can't show a shallow level. A layer's band edges are calculated apart, in the same functional on a k-mesh, and lined up by the potential at its inner atoms. They are the bulk material's, and lack a thin layer's confinement, though a monolayer's are those of the lone sheet. A crystal's have r²SCAN's shift from spin–orbit coupling, which nothing else has, and a glass's lie in the tails of its bands. No energy has vibrations or temperature.", "known_errors": "Against 10 measured activation energies of H₂'s reaction with dangling bonds and of the H's loss, with zero-point terms, HSE06 was 0.35 eV off on average (16% of their size). That missed our marks, but beat predicting no change between like cases. The others' mean misses were: HISS 0.36 eV (17%), r²SCAN 0.39 eV (18%). At the Si and Ge of a channel, its barriers counted from H₂ in the gas were on average 0.33 eV too low (21%), and its energies to free an H atom 0.48 eV too high (18%). Some of the measured barriers count from H₂ dissolved in the oxide, which could move that first error by 0.1 eV (6%) either way. Those are all in Si, SiGe, SiC or SiO₂, and no other material's, passivant's or step's energy was checked. r²SCAN's anharmonic X–H stretches were on average 2.6% from 12 measured ones, some of them on free surfaces. That failed our check, as it did no better between like cases than predicting no change. Against 10 measured levels of dangling bonds at Si and SiC under SiO₂, HSE06 was 0.58 eV off on average (28% of the gap). That failed our check, as it did no better between like cases than predicting no change. On Si its +1/0 levels were on average 0.31 eV too low (28%), and its 0/−1 levels 0.13 eV too high (12%). On SiC those of a C adatom over a second-layer C, which may not be the measured centre, were 2.01 eV too high (62%). Against 46 measured levels of main-group defects in bulk crystals, placed in the middle of such stacks' channels, HSE06 gave a value for 43, and was 0.13 eV off on average (7% of the gap). That missed our marks, but beat predicting no change between like cases. Against 24 measured levels of transition metals placed likewise, HSE06 was 0.18 eV off on average (13% of the gap). That passed our check. Against 9 measured levels in insulators, which are less surely assigned, HSE06 gave a value for 7, and was 0.54 eV off on average (8% of the insulator's calculated gap), mostly too low. That missed our marks, but beat predicting no change between like cases. Against 36 measured valence offsets at insulators, HSE06 was 0.73 eV off on average (36% of their size), mostly too low. That missed our marks, but beat predicting no change between like cases. HSE06's isotropic hyperfine couplings were a median of 22% from 9 measured ones. That missed our marks, but beat predicting no change between like cases. This stack's HSE06 barrier for holes from In₀.₅Ga₀.₅As into amorphous Al₂O₃, as a mean over its interfaces, is 1.17 eV (44%) over one laboratory's measurement. This stack's HSE06 barrier for electrons from the valence edge of In₀.₅Ga₀.₅As into amorphous Al₂O₃, as a mean over its interfaces, is 1.76 eV (52%) under the median of 2 laboratories' measurements. A 4×4 k-mesh moved r²SCAN's formation energies of seven defects by up to 0.03 eV (about 1%) in a stack on Si that is 12 Å wide, and a Si vacancy's by 0.18 eV (about 5%) in one of 11 Å. The search for forms had one round unless the method says two, and it can miss a lower one, above all in a glass. After one round, a harder search put some charge over 0.1 eV lower in r²SCAN in 18 of 70 random defects, by 0.55 eV on average (19% of those formation energies) and up to 1.3. After two, a third round did so in 8 of 50 others, by 0.47 eV on average (23% of those formation energies) and up to 1.0. A state with fewer than two unpaired electrons had our DFT code's light search for lower electronic states, and its standard one lowered none of 180 such states. In 139 defects, VASP's r²SCAN levels on the same structures differed by 0.02 eV on average (0.8% of the first layer's HSE06 gap). In 73 cases drawn at random, a wider search from another seed found a passivated form over 0.1 eV lower in r²SCAN for 21, by up to 3.44 eV (74% of its binding energy). In 69 cases, VASP's r²SCAN binding energy on the same structures differed by 0.03 eV on average (0.5%).", "notes": ["In HSE06's charge +3 the passivant has left the vacancy's neighbours, and bonds only to O224. The vacancy has itself moved or spread, so that charge's energies and levels include a rearrangement, which the bare defect's may lack. ", "The lone interstitial: In HSE06's charge −1 it brings the new bonds O137–Al138, Al157–H248 and Al171–H248.", "At a level outside the gap of In₀.₅Ga₀.₅As, one of the two charges would in time give its carrier to those bands. It stays at the defect here, since this thin cell's gap is wider or its own atoms hold it.", "Bare: No vacancy was annealed. An ionic glass can close up around an ionised one, so charge +2 may reach lower forms, which would raise its levels. In two bulk cells of amorphous IGZO, anneals gained 0.5 to 0.9 eV, though much of that may have been the glass's own ageing.", "Bare: The defect may have further levels in its own layer's wider gap, since a charge whose orbital lies in the bands of In₀.₅Ga₀.₅As can't be kept on it here.", "Bare: A level within about 1 eV of an edge of amorphous Al₂O₃ may be that of a carrier which the glass traps by itself, beside the defect.", "With the passivant: In HSE06 these atoms have left their sites in the clean stack, by up to 2.1 Å: in charge +3, O224. The energies and levels of such a charge include that rearrangement.", "With the passivant: In charge +3 the atoms ended in different forms in HSE06 and r²SCAN, so part of their difference is one of structure.", "With the passivant: In HSE06's charge +3 the stack has rebonded well beyond the defect, and an atom over 5 Å away has moved by over 1 Å. Its energy and levels include that rearrangement.", "With the passivant: The defect may have further levels in its own layer's wider gap, since a charge whose orbital lies in the bands of In₀.₅Ga₀.₅As can't be kept on it here.", "The interstitial H that some binding energies count from isn't at the named place in every charge. In HSE06 its charge −1 lies 3.1 Å into the amorphous Al₂O₃.", "Bare: In a separate study of the same states, a cell of twice the area moved HSE06's level +1/0 by -0.11 eV (22% of the gap). So the levels aren't converged to better than that."], "conventions": "Edges, levels and orbitals count from each functional's own valence edge of In₀.₅Ga₀.₅As, where that layer comes nearest to the bare defect, though a lone interstitial inside that layer counts from the edge at its own place. A built-in field makes that edge vary with depth, which moves any energy that changes the charge. A binding energy is what it takes to remove the passivant, and a reaction energy is negative where passivation gives energy off. An energy at an edge or at mid-gap has the Fermi level there in In₀.₅Ga₀.₅As, and each defect in its lowest held charge. Atoms keep their numbers in the clean stack, added ones follow those, and z runs across the layers. Each near atom is at its periodic image nearest the defect, so a bond may cross the cell's edge. An IAO charge is an atom's charge in our DFT code's intrinsic atomic orbitals.", "band_edges_eV": {"HSE06": {"In₀.₅Ga₀.₅As": {"valence": 0.0, "conduction": 0.52}, "amorphous Al₂O₃": {"valence": -3.86, "conduction": 1.58}}, "HISS": {"In₀.₅Ga₀.₅As": {"valence": 0.0, "conduction": 0.84}, "amorphous Al₂O₃": {"valence": -4.47, "conduction": 2.04}}, "TASK": {"In₀.₅Ga₀.₅As": {"valence": 0.0, "conduction": 0.83}, "amorphous Al₂O₃": {"valence": -3.58, "conduction": 2.54}}, "r²SCAN": {"In₀.₅Ga₀.₅As": {"valence": 0.0, "conduction": 0.19}, "amorphous Al₂O₃": {"valence": -3.21, "conduction": 1.17}}, "G₀W₀ from HSE06, in the bulk crystal, on HSE06's scale, with no like correction to the defect's levels": {"known_error": "G₀W₀'s edges aren't shown to be better than the hybrids'. It has no vertex terms or vibrations, its gap of Si is 1.41 eV, or 26% over the 1.12 measured at room temperature, and a start from r²SCAN made seven crystals' gaps 6 to 15% narrower.", "In₀.₅Ga₀.₅As": {"valence": -0.53, "conduction": 0.14}}}, "binding_energy_eV": {"against a free H atom": {"with both in charge +1": {"HSE06": 3.55, "HISS": 3.65, "r²SCAN": 3.62}, "at the valence edge": {"HSE06": 2.59, "HISS": 2.53, "r²SCAN": 2.95}, "at mid-gap": {"HSE06": 2.85, "HISS": 2.95, "r²SCAN": 3.04}, "at the conduction edge": {"HSE06": 3.11, "HISS": 3.37, "r²SCAN": 3.14}}, "against interstitial H, as found at one place 5.0 Å into the amorphous Al₂O₃": {"at the valence edge, where HSE06 gives that the charge −1": {"HSE06": 0.86, "r²SCAN": 0.9}, "at mid-gap, where HSE06 gives that the charge −1": {"HSE06": 0.86, "r²SCAN": 0.9}, "at the conduction edge, where HSE06 gives that the charge −1": {"HSE06": 0.86, "r²SCAN": 0.9}}}, "reaction_energy_at_mid-gap_eV": {"exchanging atoms with H₂ molecules": {"HSE06": -0.59, "HISS": -0.69, "r²SCAN": -0.71}}, "effect on the gap of In₀.₅Ga₀.₅As": {"bare, it has the charge +2 across the gap, as a fixed charge or an ionised donor; with the passivant, it has the charge +1 across the gap, as a fixed charge or an ionised donor": ["HSE06", "HISS", "r²SCAN"], "bare, it has a deep level in the gap; with the passivant, it has the charge +1 across the gap, as a fixed charge or an ionised donor": ["TASK"]}, "lowest_held_charges_as_the_Fermi_level_rises_through_that_gap": {"bare": {"HSE06": ["+2"], "HISS": ["+2"], "TASK": ["+2", "0"], "r²SCAN": ["+2"]}, "passivated": {"HSE06": ["+1"], "HISS": ["+1"], "TASK": ["+1"], "r²SCAN": ["+1"]}}, "charge_transition_levels_eV": {"bare": {"+2/+1, which are never the lowest together in HSE06": {"HISS": 1.12, "TASK": 0.89, "r²SCAN": 0.68}, "+2/0": {"HSE06": 0.85, "HISS": 1.04, "TASK": 0.75, "r²SCAN": 0.62}}}, "agreement_of_the_functionals": {"spread_of_the_binding_energy_at_mid-gap": "0.19 eV, or 7% of HSE06's binding energy", "all_give_the_reaction_with_the_elements_one_sign": true}, "bare_at_mid-gap_in_HSE06": [{"charge": "+2", "net_spin_moment_mu_B": 0, "atoms": [{"atom": "Al234", "bonds_angstrom": {"O237": 1.779, "O206": 1.78, "O183": 1.783, "O211": 1.793}, "bond_angles_degrees": [91.0, 98.4, 103.6, 114.7, 117.8, 127.8], "iao_charge": 1.38, "iao_charge_in_the_clean_stack": 1.36}, {"atom": "Al185", "bonds_angstrom": {"O229": 1.704, "O217": 1.757, "O228": 1.78, "O170": 1.791}, "bond_angles_degrees": [90.7, 94.2, 96.0, 106.1, 136.0, 142.9], "iao_charge": 1.38, "iao_charge_in_the_clean_stack": 1.32}, {"atom": "Al150", "bonds_angstrom": {"O224": 1.735, "O134": 1.737, "O228": 1.774, "O195": 1.865}, "bond_angles_degrees": [91.6, 101.7, 107.2, 107.5, 117.0, 127.7], "iao_charge": 1.38, "iao_charge_in_the_clean_stack": 1.33}, {"atom": "O120", "bonds_angstrom": {"Al166": 1.684, "Al122": 1.706}, "bond_angles_degrees": [133.2], "iao_charge": -0.94, "iao_charge_in_the_clean_stack": -0.89}, {"atom": "Al169", "bonds_angstrom": {"O121": 1.779, "O227": 1.802, "O193": 1.825, "As6": 2.509}, "bond_angles_degrees": [95.5, 98.0, 101.5, 116.3, 116.4, 128.4], "iao_charge": 1.16, "iao_charge_in_the_clean_stack": 1.36}, {"atom": "Al173", "bonds_angstrom": {"O209": 1.718, "O156": 1.786, "O136": 1.792, "O167": 1.863}, "bond_angles_degrees": [85.5, 105.5, 107.7, 115.4, 115.5, 120.9], "iao_charge": 1.34, "iao_charge_in_the_clean_stack": 1.33}, {"atom": "O183", "bonds_angstrom": {"Al234": 1.783, "Al118": 1.87, "Al240": 1.874}, "bond_angles_degrees": [93.5, 112.4, 122.6], "iao_charge": -0.88, "iao_charge_in_the_clean_stack": -0.9}, {"atom": "O231", "bonds_angstrom": {"Al245": 1.775, "Al188": 1.816, "Al118": 2.032}, "bond_angles_degrees": [90.4, 112.6, 156.6], "iao_charge": -0.92, "iao_charge_in_the_clean_stack": -0.87}], "distances_across_the_defect_angstrom": {"Al185–Al150": 3.14, "Al234–Al150": 4.24, "Al234–Al185": 4.93}, "new_bonds_angstrom": {"As6–Al169": 2.51, "Al118–O183": 1.87, "O167–Al173": 1.86, "O187–Al230": 2.14, "O206–Al234": 1.78}, "broken_bonds_angstrom": {"O120–Al169": 3.09, "Al173–O183": 2.71, "O231–Al240": 2.72}, "largest_move_of_a_host_atom_angstrom": {"within 5 Å": 1.02, "beyond": 1.04}, "included_correction_for_periodic_images_eV": 0.4}], "passivated_in_HSE06": [{"charge": "+3", "net_spin_moment_mu_B": 0, "atoms": [{"atom": "H248", "bonds_angstrom": {"O224": 0.963}, "iao_charge": 0.4}, {"atom": "Al118", "bonds_angstrom": {"O156": 1.783, "O121": 1.8, "O183": 1.859, "As3": 2.552}, "bond_angles_degrees": [93.6, 100.5, 102.9, 102.9, 112.2, 143.2], "iao_charge": 1.12, "iao_charge_in_the_clean_stack": 1.11}, {"atom": "O231", "bonds_angstrom": {"Al245": 1.821, "Al240": 1.881, "Al188": 1.886}, "bond_angles_degrees": [93.7, 111.1, 123.1], "iao_charge": -0.89, "iao_charge_in_the_clean_stack": -0.87}, {"atom": "O120", "bonds_angstrom": {"Al166": 1.682, "Al122": 1.696}, "bond_angles_degrees": [134.8], "iao_charge": -0.94, "iao_charge_in_the_clean_stack": -0.89}, {"atom": "Al169", "bonds_angstrom": {"O227": 1.793, "O121": 1.805, "O193": 1.818, "As6": 2.499}, "bond_angles_degrees": [96.3, 96.6, 104.3, 113.8, 114.5, 130.4], "iao_charge": 1.15, "iao_charge_in_the_clean_stack": 1.36}, {"atom": "Al124", "bonds_angstrom": {"O131": 1.776, "O244": 1.787, "O159": 1.804, "O136": 1.816}, "bond_angles_degrees": [85.6, 95.2, 103.7, 120.1, 120.2, 124.6], "iao_charge": 1.39, "iao_charge_in_the_clean_stack": 1.32}, {"atom": "O224", "bonds_angstrom": {"H248": 0.963, "Al150": 1.836, "Al234": 2.028}, "bond_angles_degrees": [108.3, 112.3, 139.3], "iao_charge": -0.77, "iao_charge_in_the_clean_stack": -0.9}, {"atom": "O134", "bonds_angstrom": {"Al150": 1.72, "Al165": 1.842, "Al161": 1.89}, "bond_angles_degrees": [93.3, 127.4, 138.3], "iao_charge": -0.91, "iao_charge_in_the_clean_stack": -0.88}], "new_bonds_angstrom": {"As6–Al169": 2.5, "Al118–O183": 1.86, "O139–Al190": 2.07, "O167–Al173": 1.83, "O206–Al234": 1.98, "O224–Al234": 2.03, "O224–H248": 0.96}, "broken_bonds_angstrom": {"Al118–O231": 2.32, "O120–Al169": 3.13, "Al124–O224": 3.59, "O134–Al199": 2.91, "O139–Al155": 2.49, "Al173–O183": 2.82, "O224–Al240": 3.26}, "largest_move_of_a_host_atom_angstrom": {"within 5 Å": 2.09, "beyond": 1.06}, "included_correction_for_periodic_images_eV": 0.95}, {"charge": "+1", "net_spin_moment_mu_B": 0, "atoms": [{"atom": "H248", "bonds_angstrom": {"Al185": 1.698, "Al150": 1.862}, "bond_angles_degrees": [99.0], "iao_charge": -0.26}, {"atom": "Al173", "bonds_angstrom": {"O209": 1.73, "O136": 1.778, "O156": 1.779, "O167": 1.875}, "bond_angles_degrees": [85.6, 104.7, 106.3, 114.9, 117.4, 120.5], "iao_charge": 1.34, "iao_charge_in_the_clean_stack": 1.33}, {"atom": "O183", "bonds_angstrom": {"Al234": 1.784, "Al240": 1.88, "Al118": 1.893}, "bond_angles_degrees": [93.2, 110.3, 124.0], "iao_charge": -0.88, "iao_charge_in_the_clean_stack": -0.9}, {"atom": "O231", "bonds_angstrom": {"Al245": 1.77, "Al188": 1.813, "Al118": 2.017}, "bond_angles_degrees": [91.9, 110.6, 157.1], "iao_charge": -0.92, "iao_charge_in_the_clean_stack": -0.87}, {"atom": "Al240", "bonds_angstrom": {"O224": 1.8, "O131": 1.877, "O183": 1.88, "O163": 1.882, "O237": 1.929}, "iao_charge": 1.32, "iao_charge_in_the_clean_stack": 1.28}], "new_bonds_angstrom": {"Al118–O183": 1.89, "Al150–H248": 1.86, "O167–Al173": 1.87, "Al185–H248": 1.7, "O206–Al234": 1.79}, "broken_bonds_angstrom": {"Al173–O183": 2.63, "O231–Al240": 2.71}, "largest_move_of_a_host_atom_angstrom": {"within 5 Å": 0.97, "beyond": 0.43}, "included_correction_for_periodic_images_eV": 0.09, "near_atoms_angstrom": {"H248": [0.0, 0.0, 0.0], "Al185": [-0.32, 0.62, -1.55], "Al150": [1.18, 1.31, 0.6], "O228": [0.45, 2.14, -0.83], "O224": [0.53, 1.06, 2.23], "O229": [-1.03, -0.89, -2.16], "O237": [0.97, -1.48, 1.99], "O195": [2.67, 0.45, -0.19], "O170": [1.21, 0.27, -2.5], "Al230": [-1.19, -2.29, -1.1], "O215": [0.6, -2.5, -1.3], "O211": [-1.79, -2.18, 0.64], "Al234": [-0.71, -1.98, 2.08], "O217": [-1.74, 1.62, -2.03], "Al200": [0.72, -1.44, -2.77], "Al119": [2.75, 1.03, -1.91], "Al240": [0.76, -0.24, 3.46], "O183": [-1.0, -0.9, 3.47], "O209": [-3.7, -0.26, 2.11], "O136": [-2.21, 1.96, 3.46], "O131": [0.46, 1.19, 4.63], "Al173": [-3.22, 0.51, 3.59], "O163": [2.34, -0.83, 4.29], "O231": [0.36, -2.38, 5.06], "Al118": [-1.46, -1.51, 5.2], "Al245": [-0.34, -3.85, 4.35], "O156": [-3.06, -0.58, 4.98], "Al188": [2.16, -2.49, 5.1], "O167": [-4.8, 1.1, 4.41]}}], "hydrogen's_vibrations_in_r²SCAN": {"charge": "+1", "harmonic_modes_of_its_H_with_all_other_atoms_held_per_cm": [728, 1244, 1584], "their_zero_point_energy_eV": {"H": 0.22, "D": 0.156}}, "higher_forms_with_the_passivant": {"charge +3": {"r²SCAN": [{"eV_higher": 0.36, "net_spin_moment_mu_B": 0, "new_bonds_angstrom": {"As6–Al169": 2.49, "Al118–O183": 1.92, "O167–Al173": 1.81, "O187–Al230": 2.12, "O206–Al234": 1.76, "O209–H248": 0.97}, "broken_bonds_angstrom": {"O120–Al169": 3.11, "Al173–O183": 2.64, "O231–Al240": 2.64}}]}, "charge +1": {"r²SCAN": [{"eV_higher": 2.79, "net_spin_moment_mu_B": 0, "new_bonds_angstrom": {"O224–H248": 0.96}, "broken_bonds_angstrom": {"Al124–O224": 2.84}}, {"eV_higher": 3.3, "net_spin_moment_mu_B": 0, "new_bonds_angstrom": {"O137–Al138": 2.15, "O139–Al190": 1.99, "O228–H248": 0.98}, "broken_bonds_angstrom": {"O139–Al155": 2.73}}, {"eV_higher": 3.47, "net_spin_moment_mu_B": 0, "new_bonds_angstrom": {"As6–Al118": 2.75, "O187–Al230": 2.01, "O211–H248": 0.98, "O224–Al234": 1.83}, "broken_bonds_angstrom": {"O211–Al234": 2.69, "O224–Al240": 2.48}}]}}, "charges_tried_and_not_held_with_the_passivant": {"r²SCAN": {"0": "the charge or a change of bonds went elsewhere in the stack"}}, "run_times": ["r²SCAN relaxation in our DFT code, 34 runs (246 to 248 atoms): 162 to 1,549 s each on 16 vCPUs (AMD EPYC, Intel Xeon, Intel Xeon 6975P-C).", "search of the defect's forms with the learned potential PET-MAD, 6 runs (246 to 248 atoms): 141 to 396 s each on 16 vCPUs (AMD EPYC, Intel Xeon).", "r²SCAN single point with a search for lower states in our DFT code, 4 runs (246 to 248 atoms): 108 to 240 s each on 32 vCPUs (AMD EPYC, AMD EPYC 9755).", "r²SCAN rough single points on the proposed forms in our DFT code, 14 runs (246 to 248 atoms): 138 to 792 s each on 16 vCPUs (AMD EPYC, Intel Xeon).", "r²SCAN relaxation in our DFT code, 30 runs (246 to 248 atoms): 15 to 34 s each on one H100.", "relaxations with a learned potential, and not DFT, 13 runs (246 to 248 atoms): 7 to 22 s each on one shared H100.", "r²SCAN single point with a search for lower states in our DFT code, 7 runs (246 to 248 atoms): 14 to 20 s each on one H100.", "HSE06 relaxation in our DFT code, 3 runs (247 to 248 atoms): 280 to 749 s each on 32 vCPUs (AMD EPYC, AMD EPYC 9755, Intel Xeon).", "HSE06 single point with a search for lower states in our DFT code (247 atoms): 54 s on one H200.", "HSE06 relaxation in our DFT code, 6 runs (246 to 247 atoms): 22 to 36 s each on one H100.", "HSE06 single point with a search for lower states in our DFT code, 5 runs (246 to 247 atoms): 54 to 80 s each on one H100.", "HISS single point with a search for lower states in our DFT code, 5 runs (246 to 247 atoms): 67 to 91 s each on one H100.", "HISS single point with a search for lower states in our DFT code (247 atoms): 81 s on one H200.", "TASK single point with a search for lower states in our DFT code, 5 runs (246 to 247 atoms): 15 to 22 s each on one H100.", "TASK single point with a search for lower states in our DFT code (247 atoms): 102 s on 32 vCPUs (AMD EPYC).", "r²SCAN displacements of hydrogen in our DFT code (247 atoms): 565 s on 16 vCPUs (AMD EPYC 9755).", "HSE06 single point with a search for lower states in our DFT code, 2 runs (248 atoms): 2,271 to 2,653 s each on 60 vCPUs (Intel Xeon)."]}